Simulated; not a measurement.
{"series": "Responses to fields and strains: AlN with 3 Hf on cation sites and 1 cation vacancy, in a cell of 48 formula units, as a film", "what_changes": "the strain", "about": "These values are gathered from the members' own records, and the series may have further members that aren't given here. A pair of members is compared in the methods that have both. The methods disagree on it if two put it in opposite orders, each by more than any stated margin, and it's otherwise too close to tell if one is within that margin. Signs are counted likewise. A percentage is null where the mean size is within the margin. Agreement between methods doesn't show that they're right.", "quantities": [{"quantity": "the wurtzite phase's static permittivity along c", "methods_and_checks": ["DFT, for one domain at 0 K, from structures that the learned potential PET-MAD proposed. Each functional has its own relaxations. Against measurements, the static permittivity of stress-free cells in r²SCAN+rVV10 had errors of −35 to +15% (9 values) in AlN and its alloys."], "members": [{"member": "-3%", "r²SCAN+rVV10": 9.49, "r²SCAN": 9.51, "PBEsol": 10.14, "LDA": 9.9}, {"member": "-2%", "r²SCAN+rVV10": 9.62, "r²SCAN": 9.64, "PBEsol": 10.29, "LDA": 10.04}, {"member": "-1%", "r²SCAN+rVV10": 9.8, "r²SCAN": 9.81, "PBEsol": 10.49, "LDA": 10.24}, {"member": "0%", "r²SCAN+rVV10": 10.02, "r²SCAN": 10.02, "PBEsol": 10.75, "LDA": 10.49}, {"member": "1%", "r²SCAN+rVV10": 10.29, "r²SCAN": 10.27, "PBEsol": 11.07, "LDA": 10.82}, {"member": "2%", "r²SCAN+rVV10": 10.62, "r²SCAN": 10.58, "PBEsol": 11.49, "LDA": 11.23}, {"member": "3%", "r²SCAN+rVV10": 11.03, "r²SCAN": 10.96, "PBEsol": 12.05, "LDA": 11.8}], "agreement": {"margin": 0.05, "all methods": {"on_each_member's_sign": {"agree": 7, "disagree": 0}, "on_each_pair's_order": {"agree": 21, "disagree": 0}}, "r²SCAN against r²SCAN+rVV10": {"on_each_member's_sign": {"agree": 7, "disagree": 0}, "on_each_pair's_order": {"agree": 21, "disagree": 0}, "mean_difference": -0.0114, "mean_absolute_difference_as_percent_of_the_mean_size": 0.3, "mean_absolute_difference_in_changes_between_members_as_percent_of_their_mean_size": 5.9}, "PBEsol against r²SCAN+rVV10": {"on_each_member's_sign": {"agree": 7, "disagree": 0}, "on_each_pair's_order": {"agree": 21, "disagree": 0}, "mean_difference": 0.773, "mean_absolute_difference_as_percent_of_the_mean_size": 7.6, "mean_absolute_difference_in_changes_between_members_as_percent_of_their_mean_size": 22.5}, "LDA against r²SCAN+rVV10": {"on_each_member's_sign": {"agree": 7, "disagree": 0}, "on_each_pair's_order": {"agree": 21, "disagree": 0}, "mean_difference": 0.521, "mean_absolute_difference_as_percent_of_the_mean_size": 5.2, "mean_absolute_difference_in_changes_between_members_as_percent_of_their_mean_size": 21.8}}}, {"quantity": "the wurtzite phase's e33, in C/m²", "methods_and_checks": ["DFT, for one domain at 0 K, from structures that the learned potential PET-MAD proposed. Each functional has its own relaxations. Against measurements, the constants e of stress-free cells in r²SCAN+rVV10 had errors of −13 to +24% (14 values) in AlN and its alloys."], "members": [{"member": "-3%", "r²SCAN+rVV10": 1.1, "r²SCAN": 1.05, "PBEsol": 1.16, "LDA": 1.22}, {"member": "-2%", "r²SCAN+rVV10": 1.28, "r²SCAN": 1.23, "PBEsol": 1.35, "LDA": 1.41}, {"member": "-1%", "r²SCAN+rVV10": 1.49, "r²SCAN": 1.43, "PBEsol": 1.56, "LDA": 1.63}, {"member": "0%", "r²SCAN+rVV10": 1.71, "r²SCAN": 1.65, "PBEsol": 1.8, "LDA": 1.87}, {"member": "1%", "r²SCAN+rVV10": 1.95, "r²SCAN": 1.88, "PBEsol": 2.07, "LDA": 2.15}, {"member": "2%", "r²SCAN+rVV10": 2.23, "r²SCAN": 2.15, "PBEsol": 2.38, "LDA": 2.47}, {"member": "3%", "r²SCAN+rVV10": 2.56, "r²SCAN": 2.45, "PBEsol": 2.76, "LDA": 2.86}], "agreement": {"margin": 0.015, "all methods": {"on_each_member's_sign": {"agree": 7, "disagree": 0}, "on_each_pair's_order": {"agree": 21, "disagree": 0}}, "r²SCAN against r²SCAN+rVV10": {"on_each_member's_sign": {"agree": 7, "disagree": 0}, "on_each_pair's_order": {"agree": 21, "disagree": 0}, "mean_difference": -0.0686, "mean_absolute_difference_as_percent_of_the_mean_size": 3.9, "mean_absolute_difference_in_changes_between_members_as_percent_of_their_mean_size": 3.7}, "PBEsol against r²SCAN+rVV10": {"on_each_member's_sign": {"agree": 7, "disagree": 0}, "on_each_pair's_order": {"agree": 21, "disagree": 0}, "mean_difference": 0.109, "mean_absolute_difference_as_percent_of_the_mean_size": 6.2, "mean_absolute_difference_in_changes_between_members_as_percent_of_their_mean_size": 9.3}, "LDA against r²SCAN+rVV10": {"on_each_member's_sign": {"agree": 7, "disagree": 0}, "on_each_pair's_order": {"agree": 21, "disagree": 0}, "mean_difference": 0.184, "mean_absolute_difference_as_percent_of_the_mean_size": 10.5, "mean_absolute_difference_in_changes_between_members_as_percent_of_their_mean_size": 12.2}}}, {"quantity": "the wurtzite phase's d33 with its plane clamped, in pm/V", "methods_and_checks": ["DFT, for one domain at 0 K, from structures that the learned potential PET-MAD proposed. Each functional has its own relaxations. Against measurements, the constants d of stress-free cells in r²SCAN+rVV10 had errors of −22 to +28% (9 values) in AlN and its alloys."], "members": [{"member": "-3%", "r²SCAN+rVV10": 2.65, "r²SCAN": 2.54, "PBEsol": 3.02, "LDA": 3.04}, {"member": "-2%", "r²SCAN+rVV10": 3.33, "r²SCAN": 3.2, "PBEsol": 3.8, "LDA": 3.81}, {"member": "-1%", "r²SCAN+rVV10": 4.17, "r²SCAN": 4.01, "PBEsol": 4.79, "LDA": 4.78}, {"member": "0%", "r²SCAN+rVV10": 5.22, "r²SCAN": 5.01, "PBEsol": 6.05, "LDA": 6.03}, {"member": "1%", "r²SCAN+rVV10": 6.57, "r²SCAN": 6.29, "PBEsol": 7.72, "LDA": 7.7}, {"member": "2%", "r²SCAN+rVV10": 8.38, "r²SCAN": 7.98, "PBEsol": 10.05, "LDA": 10.06}, {"member": "3%", "r²SCAN+rVV10": 11.0, "r²SCAN": 10.35, "PBEsol": 13.67, "LDA": 13.77}], "agreement": {"margin": 0.05, "all methods": {"on_each_member's_sign": {"agree": 7, "disagree": 0}, "on_each_pair's_order": {"agree": 21, "disagree": 0}}, "r²SCAN against r²SCAN+rVV10": {"on_each_member's_sign": {"agree": 7, "disagree": 0}, "on_each_pair's_order": {"agree": 21, "disagree": 0}, "mean_difference": -0.277, "mean_absolute_difference_as_percent_of_the_mean_size": 4.7, "mean_absolute_difference_in_changes_between_members_as_percent_of_their_mean_size": 6.1}, "PBEsol against r²SCAN+rVV10": {"on_each_member's_sign": {"agree": 7, "disagree": 0}, "on_each_pair's_order": {"agree": 21, "disagree": 0}, "mean_difference": 1.11, "mean_absolute_difference_as_percent_of_the_mean_size": 18.8, "mean_absolute_difference_in_changes_between_members_as_percent_of_their_mean_size": 26.2}, "LDA against r²SCAN+rVV10": {"on_each_member's_sign": {"agree": 7, "disagree": 0}, "on_each_pair's_order": {"agree": 21, "disagree": 0}, "mean_difference": 1.12, "mean_absolute_difference_as_percent_of_the_mean_size": 19.0, "mean_absolute_difference_in_changes_between_members_as_percent_of_their_mean_size": 26.8}}}, {"quantity": "the wurtzite phase's thickness coupling kt², in %", "methods_and_checks": ["DFT, for one domain at 0 K, from structures that the learned potential PET-MAD proposed. Each functional has its own relaxations. Against measurements, the coupling of stress-free cells in r²SCAN+rVV10 had errors of −4 to +94% (7 values) in AlN and its alloys."], "members": [{"member": "-3%", "r²SCAN+rVV10": 3.4, "r²SCAN": 3.1, "PBEsol": 3.7, "LDA": 4.1}, {"member": "-2%", "r²SCAN+rVV10": 4.8, "r²SCAN": 4.4, "PBEsol": 5.3, "LDA": 5.7}, {"member": "-1%", "r²SCAN+rVV10": 6.7, "r²SCAN": 6.2, "PBEsol": 7.5, "LDA": 7.9}, {"member": "0%", "r²SCAN+rVV10": 9.1, "r²SCAN": 8.5, "PBEsol": 10.3, "LDA": 10.8}, {"member": "1%", "r²SCAN+rVV10": 12.4, "r²SCAN": 11.5, "PBEsol": 14.0, "LDA": 14.7}, {"member": "2%", "r²SCAN+rVV10": 16.6, "r²SCAN": 15.5, "PBEsol": 19.0, "LDA": 20.0}, {"member": "3%", "r²SCAN+rVV10": 22.3, "r²SCAN": 20.7, "PBEsol": 26.1, "LDA": 27.4}], "agreement": {"margin": 0.15, "all methods": {"on_each_member's_sign": {"agree": 7, "disagree": 0}, "on_each_pair's_order": {"agree": 21, "disagree": 0}}, "r²SCAN against r²SCAN+rVV10": {"on_each_member's_sign": {"agree": 7, "disagree": 0}, "on_each_pair's_order": {"agree": 21, "disagree": 0}, "mean_difference": -0.771, "mean_absolute_difference_as_percent_of_the_mean_size": 7.2, "mean_absolute_difference_in_changes_between_members_as_percent_of_their_mean_size": 6.6}, "PBEsol against r²SCAN+rVV10": {"on_each_member's_sign": {"agree": 7, "disagree": 0}, "on_each_pair's_order": {"agree": 21, "disagree": 0}, "mean_difference": 1.51, "mean_absolute_difference_as_percent_of_the_mean_size": 14.1, "mean_absolute_difference_in_changes_between_members_as_percent_of_their_mean_size": 17.6}, "LDA against r²SCAN+rVV10": {"on_each_member's_sign": {"agree": 7, "disagree": 0}, "on_each_pair's_order": {"agree": 21, "disagree": 0}, "mean_difference": 2.19, "mean_absolute_difference_as_percent_of_the_mean_size": 20.3, "mean_absolute_difference_in_changes_between_members_as_percent_of_their_mean_size": 22.4}}}, {"quantity": "the wurtzite phase's C33, in GPa", "methods_and_checks": ["DFT, for one domain at 0 K, from structures that the learned potential PET-MAD proposed. Each functional has its own relaxations. Against measurements, the stiffness of stress-free cells in r²SCAN+rVV10 had errors of −16 to +14% (19 values) in AlN and its alloys."], "members": [{"member": "-3%", "r²SCAN+rVV10": 414.0, "r²SCAN": 413.0, "PBEsol": 383.0, "LDA": 401.0}, {"member": "-2%", "r²SCAN+rVV10": 385.0, "r²SCAN": 385.0, "PBEsol": 355.0, "LDA": 371.0}, {"member": "-1%", "r²SCAN+rVV10": 356.0, "r²SCAN": 357.0, "PBEsol": 327.0, "LDA": 341.0}, {"member": "0%", "r²SCAN+rVV10": 327.0, "r²SCAN": 328.0, "PBEsol": 298.0, "LDA": 311.0}, {"member": "1%", "r²SCAN+rVV10": 297.0, "r²SCAN": 299.0, "PBEsol": 268.0, "LDA": 279.0}, {"member": "2%", "r²SCAN+rVV10": 266.0, "r²SCAN": 269.0, "PBEsol": 237.0, "LDA": 245.0}, {"member": "3%", "r²SCAN+rVV10": 232.0, "r²SCAN": 237.0, "PBEsol": 202.0, "LDA": 208.0}], "agreement": {"margin": 1.5, "all methods": {"on_each_member's_sign": {"agree": 7, "disagree": 0}, "on_each_pair's_order": {"agree": 21, "disagree": 0}}, "r²SCAN against r²SCAN+rVV10": {"on_each_member's_sign": {"agree": 7, "disagree": 0}, "on_each_pair's_order": {"agree": 21, "disagree": 0}, "mean_difference": 1.57, "mean_absolute_difference_as_percent_of_the_mean_size": 0.6, "mean_absolute_difference_in_changes_between_members_as_percent_of_their_mean_size": 3.0}, "PBEsol against r²SCAN+rVV10": {"on_each_member's_sign": {"agree": 7, "disagree": 0}, "on_each_pair's_order": {"agree": 21, "disagree": 0}, "mean_difference": -29.6, "mean_absolute_difference_as_percent_of_the_mean_size": 9.1, "mean_absolute_difference_in_changes_between_members_as_percent_of_their_mean_size": 1.1}, "LDA against r²SCAN+rVV10": {"on_each_member's_sign": {"agree": 7, "disagree": 0}, "on_each_pair's_order": {"agree": 21, "disagree": 0}, "mean_difference": -17.3, "mean_absolute_difference_as_percent_of_the_mean_size": 5.3, "mean_absolute_difference_in_changes_between_members_as_percent_of_their_mean_size": 5.9}}}]}